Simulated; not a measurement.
{"formula": "Sr5ZrTi4O15", "space_group": "Cmmm", "property": "spin–orbit splittings at the band edges", "method": {"name": "r²SCAN with spin–orbit coupling", "program": "dft", "known_error": "In our tests on 11 semiconductors with no atom heavier than tellurium, r²SCAN's split-off energies were typically 5% under the measured ones (in Carrier and Wei, arXiv:cond-mat/0403409), while its gaps are usually too narrow, and its spin splittings have had only one test against measurement (Sakano et al., arXiv:1205.3005)."}, "notes": ["The bands, and so the gap, were made self-consistent with spin–orbit coupling, with no atom moved.", "The crystal has an inversion, which with time reversal keeps every level twofold, so no band's spins are split.", "Coordinates of k are in the reciprocal axes of the conventional cell.", "The remaining notes are on the crystal's structure and ground state.", "The gap in r²SCAN is typically 20 to 30% too narrow, by our tests."], "caution": "The crystal's structure or ground state is in some doubt; see the notes after the results.", "structure": {"cell": {"a": 5.585, "b": 27.942, "c": 3.973}, "sites": [["Sr", "2a", 0, 0, 0], ["Sr", "4i", 0, 0.2008, 0], ["Sr", "4i", 0, 0.3952, 0], ["Zr", "2c", 0.5, 0, 0.5], ["Ti", "4j", 0, 0.1025, 0.5], ["Ti", "4j", 0, 0.2989, 0.5], ["O", "2b", 0.5, 0, 0], ["O", "4f", 0.25, 0.25, 0.5], ["O", "4i", 0, 0.104, 0], ["O", "4i", 0, 0.299, 0], ["O", "8q", 0.2395, 0.0528, 0.5], ["O", "8q", 0.247, 0.3484, 0.5]], "relaxed_in": "r²SCAN", "starting_structure": "a calculated one from the Materials Project"}, "values": {"r²SCAN_gap_without_the_coupling_eV": 2.41, "r²SCAN_gap_with_the_coupling_eV": 2.39, "valence_top_at": "zone-boundary point k = (0, 1, 0.5)", "conduction_bottom_at": "Γ", "valence_spin_splitting_meV": 0, "valence_spin_splitting_coefficient_α_eV_Å": 0, "conduction_spin_splitting_meV": 0, "conduction_spin_splitting_coefficient_α_eV_Å": 0}, "measured": ["Measured on SrTi0.8Zr0.2O3 (alloy, Pm-3m): band gap 3.19 eV (nanostructure, UV-visible absorption onset)."], "ground_state": {"method": "r²SCAN", "program": "dft", "energy_above_hull_meV_per_atom": 22, "magnetic_order": "none"}, "notes_on_the_results": {"notes": ["Without the coupling, the conduction edge at Γ has three levels within 17 meV. With it, the second pair of levels there lies 8.5 meV higher than the first, and the third 38 meV higher. The closest fit to one threefold level has a split-off energy of 32 meV, with the reverse of the coupling's sign in p orbitals. That doesn't count as a value, since unrelated levels can fit so small an energy by chance.", "Without the coupling, the valence edge isn't a threefold level that lies clear of the other bands, so it gets no split-off energy.", "The remaining notes are on the crystal's structure and ground state.", "Another structure of this formula, one from the Materials Project in space group R-3m, lies 7 meV per atom below the crystal."]}, "run_times": {"this_property": ["r²SCAN+SOC single point with band energies (25 atoms, 30 k-points, with a search for the band edges over many further k-points): 31 s on 16 vCPUs (AMD EPYC)."]}}